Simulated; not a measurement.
{"material": "amorphous Ti₀.₆Zr₀.₄O₁.₂₂N₀.₅₂ on 4H-SiC", "family": "amorphous insulators on GaN and silicon carbide", "design": {"channel": "4H-SiC", "host": "Ti", "guest": "Zr", "share": 0.4, "nitrogen": 0.3}, "what": "one cell of amorphous Ti₀.₆Zr₀.₄O₁.₂₂N₀.₅₂", "formula": "Ti23Zr15N20O46", "method": "Quenched from the melt with the learned potential PET-MAD, which also gave the vibrations, and relaxed with its cell in r²SCAN (our DFT code). The gap with vibrations is from one snapshot, so its difference from the gap at rest is noisy. A gap is at Γ. It passes over one filled level for every 20 anions, and up to as many empty ones that are spread over fewer than ten atoms. The optical permittivity is from r²SCAN in VASP.", "check_against_measurements": {"summary": "Barriers for holes were compared with 18 photoemission values from three groups, mostly of simple oxides on GaN. A change of insulator within one group's values was 0.63 eV off, against 1.03 eV for predicting no change, but among the metal oxides alone it was hardly better than predicting no change. Barriers for electrons failed the same check (1.6 eV off, no better than no change), and oxynitrides, the interface's own dipole and the other properties are unchecked.", "properties": {"barrier for holes": {"bar": "missed, with an error in a change of 0.63 eV, where 0.5 was allowed and predicting no change gives 1.03", "least_change_taken_as_resolved": "0.65 eV"}}, "failed": {"barrier for electrons": "an error in a change of 1.63 eV, against a bar of 0.50 and 1.60 for predicting no change"}}, "known_limit": "Against 12 measured cases on GaN and SiC, ten of this method's conduction edges were within about 0.8 eV, as often high as low. MgO's was about 3 eV too low, and that of an oxide of Al and Ti 1.5 eV too high. So a change in the barrier for electrons between insulators was no better than predicting none.", "caveats": ["By our own rule, a cell is partly crystallised if its cations' strongest Bragg peak is over half a perfect crystal's. Glassy ones have 0.15 to 0.4 of it, and some lie between.", "The hybrid's gaps of these glasses can miss those of real films by about 2 eV either way. Silica's is 9.9 eV against a measured 8.9 (Afanas'ev and Stesmans, 2000), and MgO's barriers on GaN are 2.3 eV for holes and 0.1 for electrons, against a measured 1.2 and 2.8 (Supardan and colleagues, 2019)."], "quench_ps": 14.1, "partly_crystallised": false, "density_g_cm3": 4.504, "optical_permittivity_zz": 6.302, "gap_ev": {"r2scan": 2.342, "hse06": 3.238, "dielectric_dependent_pbe0": 3.256, "dielectric_dependent_pbe0_with_vibrations": 3.18}, "cations": {"Ti": {"anions_around": 5.348, "median_bond_angstrom": 1.965}, "Zr": {"anions_around": 6.667, "median_bond_angstrom": 2.186}}, "largest_force_left_ev_angstrom": 0.056, "structure_from_learned_potential": {"lattice_angstrom": [[10.95, 0.0, 0.0], [0.0, 10.95, 0.0], [0.0, 0.0, 10.95]], "sites_fractional": [["N", 0.1058, 0.965, 0.0182], ["Ti", 0.0389, 0.0985, 0.1251], ["Ti", 0.5786, 0.6502, 0.4647], ["O", 0.008, 0.0452, 0.5579], ["Ti", 0.5046, 0.9848, 0.0617], ["O", 0.6618, 0.3013, 0.9776], ["O", 0.6251, 0.7889, 0.5293], ["Ti", 0.7323, 0.1313, 0.0074], ["O", 0.349, 0.8214, 0.5572], ["O", 0.5855, 0.0914, 0.9207], ["Ti", 0.5671, 0.361, 0.6109], ["O", 0.8769, 0.2013, 0.1091], ["N", 0.414, 0.3571, 0.0814], ["O", 0.5045, 0.5596, 0.9427], ["Zr", 0.3695, 0.024, 0.5837], ["Ti", 0.5848, 0.3768, 0.1314], ["O", 0.8703, 0.7212, 0.5282], ["O", 0.9423, 0.4118, 0.304], ["Ti", 0.8123, 0.4388, 0.9764], ["O", 0.3523, 0.0987, 0.0781], ["O", 0.3595, 0.6647, 0.1106], ["Ti", 0.522, 0.8626, 0.8233], ["N", 0.0811, 0.6383, 0.3592], ["O", 0.233, 0.4654, 0.5371], ["N", 0.7578, 0.4293, 0.1516], ["O", 0.7161, 0.5767, 0.3911], ["O", 0.2216, 0.4835, 0.9508], ["O", 0.7692, 0.6098, 0.0431], ["O", 0.8925, 0.3129, 0.8569], ["O", 0.2003, 0.848, 0.242], ["Zr", 0.0565, 0.6229, 0.9238], ["Zr", 0.2764, 0.3118, 0.4442], ["Zr", 0.0756, 0.5114, 0.2065], ["O", 0.0425, 0.8672, 0.42], ["O", 0.1989, 0.7396, 0.8923], ["N", 0.2452, 0.9873, 0.4284], ["O", 0.4337, 0.7292, 0.7753], ["Zr", 0.9667, 0.8611, 0.5948], ["N", 0.9488, 0.9936, 0.2505], ["Ti", 0.9094, 0.6071, 0.4188], ["O", 0.663, 0.7628, 0.7929], ["O", 0.7344, 0.9523, 0.3885], ["N", 0.9587, 0.4834, 0.5352], ["N", 0.757, 0.5228, 0.8288], ["O", 0.5795, 0.208, 0.6892], ["Zr", 0.5786, 0.5856, 0.7803], ["Ti", 0.1058, 0.5503, 0.6041], ["O", 0.9172, 0.2629, 0.623], ["Zr", 0.2188, 0.7845, 0.4337], ["Ti", 0.9678, 0.9158, 0.9302], ["Ti", 0.4936, 0.7393, 0.2036], ["O", 0.3161, 0.1985, 0.5714], ["Ti", 0.8112, 0.2896, 0.2391], ["Zr", 0.2631, 0.8016, 0.7271], ["N", 0.4228, 0.8958, 0.193], ["Ti", 0.7231, 0.5901, 0.2132], ["O", 0.2125, 0.3927, 0.2458], ["O", 0.8554, 0.0507, 0.9057], ["Zr", 0.7446, 0.7613, 0.9631], ["Zr", 0.9415, 0.1154, 0.7264], ["N", 0.5802, 0.8479, 0.9933], ["N", 0.9836, 0.4661, 0.0234], ["N", 0.6325, 0.2621, 0.2462], ["N", 0.2666, 0.9832, 0.7329], ["Zr", 0.8687, 0.4317, 0.7051], ["Ti", 0.9564, 0.3153, 0.4606], ["O", 0.7995, 0.9705, 0.6379], ["O", 0.4489, 0.6938, 0.3604], ["Ti", 0.5273, 0.2016, 0.3693], ["O", 0.6646, 0.7706, 0.2133], ["O", 0.012, 0.9365, 0.7671], ["Ti", 0.3703, 0.5114, 0.0228], ["Ti", 0.6611, 0.9514, 0.5467], ["Zr", 0.2472, 0.0818, 0.9014], ["Ti", 0.0697, 0.0452, 0.3913], ["Ti", 0.282, 0.2537, 0.1447], ["Ti", 0.3046, 0.0231, 0.2711], ["N", 0.1564, 0.1111, 0.2417], ["N", 0.0977, 0.6824, 0.1011], ["N", 0.1504, 0.2259, 0.0319], ["O", 0.0993, 0.2353, 0.4377], ["Ti", 0.5275, 0.2422, 0.8419], ["O", 0.8409, 0.2206, 0.3918], ["N", 0.3743, 0.1879, 0.3044], ["Zr", 0.0138, 0.7984, 0.2261], ["N", 0.1247, 0.7308, 0.6118], ["N", 0.6719, 0.0394, 0.1351], ["O", 0.5402, 0.0649, 0.472], ["O", 0.5372, 0.5547, 0.5941], ["Ti", 0.7691, 0.9352, 0.2308], ["O", 0.9262, 0.7522, 0.8812], ["O", 0.3704, 0.9199, 0.9362], ["O", 0.7201, 0.3952, 0.5911], ["O", 0.5168, 0.4046, 0.7707], ["Zr", 0.0814, 0.3456, 0.9028], ["O", 0.5346, 0.9594, 0.6828], ["O", 0.4828, 0.3393, 0.4611], ["Zr", 0.2536, 0.8121, 0.0622], ["O", 0.5584, 0.5489, 0.1887], ["O", 0.37, 0.2075, 0.8482], ["O", 0.8801, 0.6667, 0.2513], ["O", 0.0949, 0.1749, 0.8035], ["O", 0.8635, 0.8621, 0.0748], ["N", 0.0543, 0.4965, 0.762]]}, "structure_after_r2scan": {"lattice_angstrom": [[10.689, 0.083, 0.163], [0.083, 10.94, -0.102], [0.163, -0.102, 10.994]], "sites_fractional": [["N", 0.0985, 0.9657, 0.016], ["Ti", 0.0421, 0.0985, 0.1283], ["Ti", 0.5534, 0.6357, 0.4554], ["O", 0.0107, 0.0483, 0.5585], ["Ti", 0.5179, 0.9817, 0.0582], ["O", 0.6763, 0.3158, 0.9794], ["O", 0.6076, 0.7731, 0.5138], ["Ti", 0.7296, 0.1445, 0.0202], ["O", 0.3582, 0.8236, 0.558], ["O", 0.5713, 0.118, 0.9455], ["Ti", 0.5329, 0.3686, 0.6319], ["O", 0.878, 0.2033, 0.1162], ["N", 0.4277, 0.361, 0.0441], ["O", 0.5691, 0.5866, 0.9532], ["Zr", 0.3693, 0.0218, 0.5853], ["Ti", 0.5855, 0.3908, 0.1378], ["O", 0.8647, 0.7241, 0.5486], ["O", 0.952, 0.4018, 0.298], ["Ti", 0.828, 0.4372, 0.988], ["O", 0.3585, 0.0922, 0.0789], ["O", 0.365, 0.6508, 0.0792], ["Ti", 0.5289, 0.8535, 0.8115], ["N", 0.0591, 0.6317, 0.344], ["O", 0.2357, 0.4589, 0.5267], ["N", 0.7568, 0.4399, 0.1568], ["O", 0.7165, 0.5704, 0.3942], ["O", 0.2347, 0.4858, 0.9311], ["O", 0.8382, 0.6162, 0.0708], ["O", 0.9064, 0.3121, 0.8545], ["O", 0.2017, 0.8445, 0.2335], ["Zr", 0.0341, 0.6207, 0.9272], ["Zr", 0.2745, 0.2997, 0.4385], ["Zr", 0.0885, 0.4977, 0.1997], ["O", 0.0473, 0.8649, 0.421], ["O", 0.1772, 0.7401, 0.8845], ["N", 0.2547, 0.9829, 0.4226], ["O", 0.435, 0.7101, 0.7819], ["Zr", 0.9704, 0.8648, 0.5984], ["N", 0.9495, 0.9982, 0.2546], ["Ti", 0.8934, 0.6182, 0.4294], ["O", 0.6713, 0.7505, 0.775], ["O", 0.726, 0.9394, 0.3825], ["N", 0.9506, 0.4842, 0.536], ["N", 0.793, 0.5423, 0.8547], ["O", 0.5661, 0.2351, 0.7158], ["Zr", 0.6009, 0.583, 0.7675], ["Ti", 0.1076, 0.5472, 0.5996], ["O", 0.8994, 0.2639, 0.6216], ["Zr", 0.2359, 0.7843, 0.4298], ["Ti", 0.9509, 0.9184, 0.9325], ["Ti", 0.4726, 0.7159, 0.195], ["O", 0.3141, 0.1986, 0.5749], ["Ti", 0.8095, 0.2994, 0.243], ["Zr", 0.2674, 0.7906, 0.7259], ["N", 0.4267, 0.8825, 0.1801], ["Ti", 0.7294, 0.6062, 0.2189], ["O", 0.2311, 0.3813, 0.2471], ["O", 0.8472, 0.0632, 0.9086], ["Zr", 0.736, 0.7276, 0.9631], ["Zr", 0.9411, 0.124, 0.7337], ["N", 0.6077, 0.8739, 0.9582], ["N", 0.0044, 0.4482, 0.024], ["N", 0.6307, 0.264, 0.2334], ["N", 0.2626, 0.9743, 0.7317], ["Zr", 0.8749, 0.4329, 0.7141], ["Ti", 0.9471, 0.3193, 0.4621], ["O", 0.7961, 0.9659, 0.6284], ["O", 0.4103, 0.6916, 0.3575], ["Ti", 0.5421, 0.1965, 0.3712], ["O", 0.6436, 0.7446, 0.1596], ["O", 0.0022, 0.9427, 0.7675], ["Ti", 0.3985, 0.5058, 0.9613], ["Ti", 0.6606, 0.9377, 0.5391], ["Zr", 0.2463, 0.0668, 0.9009], ["Ti", 0.0748, 0.0403, 0.3939], ["Ti", 0.2881, 0.2474, 0.1357], ["Ti", 0.3161, 0.0184, 0.2628], ["N", 0.164, 0.1093, 0.2413], ["N", 0.0983, 0.6714, 0.0988], ["N", 0.1546, 0.224, 0.0349], ["O", 0.0928, 0.2324, 0.4367], ["Ti", 0.5051, 0.2613, 0.878], ["O", 0.8098, 0.2452, 0.4018], ["N", 0.3899, 0.1808, 0.304], ["Zr", 0.016, 0.7852, 0.2316], ["N", 0.1338, 0.7239, 0.6013], ["N", 0.6714, 0.0357, 0.1398], ["O", 0.5462, 0.0648, 0.4797], ["O", 0.5051, 0.5562, 0.5895], ["Ti", 0.7829, 0.9342, 0.2275], ["O", 0.9138, 0.759, 0.8746], ["O", 0.368, 0.9079, 0.9312], ["O", 0.6866, 0.4375, 0.6562], ["O", 0.4693, 0.4329, 0.7999], ["Zr", 0.106, 0.3441, 0.8926], ["O", 0.5352, 0.9599, 0.6825], ["O", 0.4942, 0.3318, 0.4697], ["Zr", 0.2496, 0.8013, 0.0512], ["O", 0.553, 0.5445, 0.2257], ["O", 0.3515, 0.2108, 0.8527], ["O", 0.8403, 0.731, 0.2886], ["O", 0.1017, 0.171, 0.801], ["O", 0.8582, 0.8591, 0.0733], ["N", 0.0619, 0.497, 0.7581]]}, "run_times": ["r²SCAN and HSE06 on the channel's crystal in our DFT code (8 atoms): 8 s on 16 vCPUs (Intel Xeon).", "melt, quench and vibrations of the glass with PET-MAD, 6 runs (104 atoms): 2,032 to 2,480 s each on 4 vCPUs (AMD EPYC).", "r²SCAN relaxation of the glass in our DFT code, 6 runs (104 atoms): 217 to 695 s each on 16 vCPUs (Intel Xeon).", "levels of the glass in our DFT code, once with HSE06 and twice with dielectric-dependent PBE0, 6 runs (104 atoms): 443 to 701 s each on 16 vCPUs (Intel Xeon).", "melt and quench of the insulator on the channel with PET-MAD, 10 runs (280 atoms): 1,261 to 2,161 s each on 16 vCPUs (AMD EPYC).", "r²SCAN relaxation of the stack in our DFT code, 10 runs (376 atoms): 255 to 685 s each on 16 vCPUs (Intel Xeon)."]}